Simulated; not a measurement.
{"formula": "NiRhGa2", "space_group": "P4/mmm", "property": "plasma frequency and Fermi velocity", "method": {"name": "r²SCAN", "program": "The DFT code and BoltzTraP2 26.3.1", "known_error": "In our tests on 28 metals, its plasma frequencies missed the measured ones by 13% in the median and were mostly too high, most of all in the magnets Fe and FeSn, at 1.7 and 2.6 times the measured."}, "notes": ["BoltzTraP2 interpolated the bands from 2312 irreducible k-points. The sums over the Fermi surface are at 300 K, without spin–orbit coupling. The plasma frequency is Drude's, unscreened. All electrons are taken to have one mean free path λ, which isn't calculated. Correlations that make electrons heavier are left out."], "structure": {"cell": {"a": 2.977, "c": 5.76}, "sites": [["Ni", "1a", 0, 0, 0], ["Rh", "1b", 0, 0, 0.5], ["Ga", "2h", 0.5, 0.5, 0.2361]], "relaxed_in": "r²SCAN", "starting_structure": "a calculated one from the Alexandria database"}, "values": {"plasma_frequency_eV": 5.05, "rms_fermi_velocity_1e5_m_per_s": 5.09, "resistivity_times_mean_free_path_1e-16_ohm_m2": 11.6, "lowest_plasma_frequency_eV": 4.47, "highest_plasma_frequency_eV": 5.32, "resistivity_times_mean_free_path_along_best_axis_1e-16_ohm_m2": 10.9, "resistivity_times_mean_free_path_along_worst_axis_1e-16_ohm_m2": 11.9}, "ground_state": {"method": "r²SCAN", "program": "dft", "energy_above_hull_meV_per_atom": 47, "magnetic_order": "none"}, "notes_on_the_results": {"notes": ["The plasma frequency is 5.32 eV in the ab plane and 4.47 along c, with a root mean square of 5.05. On their own k-mesh, these sums have 0.48 states per eV and atom at the Fermi level.", "The resistivity times λ is 11.9 × 10⁻¹⁶ Ω m² in the ab plane and 10.9 along c, with a harmonic mean of 11.6."]}, "run_times": {"this_property": ["r²SCAN single point with band energies, 6 runs (4 atoms, 968 k-points): from 11 s (bands at 140 k-points) to 13 s (bands at 320 k-points) on 4 vCPUs (AMD EPYC), summing to 70 s.", "r²SCAN single point with band energies (4 atoms, 968 k-points, bands at 2,312 k-points): 8 s on 16 vCPUs (AMD EPYC).", "BoltzTraP2, band interpolation and Boltzmann transport, 4 runs (4 atoms, 5 bands): from 10 s (140 irreducible k-points) to 45 s (2,312 irreducible k-points) on 4 vCPUs (Intel Xeon), summing to 84 s.", "Together these used 12 vCPU-minutes."]}}